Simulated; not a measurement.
{"formula": "In12GaSn3", "space_group": "P4/mmm", "property": "optical response and colour of a metal", "method": {"name": "r²SCAN", "program": "dft", "known_error": "In our tests on 21 metals, its reflectance near 633 nm missed the measured one by 4 percentage points in the median, but by 19 to 28 in copper, TiN and AuAl₂, and in an earlier test by 38 in VN."}, "notes": ["The spectrum is that of independent particles, without local fields or spin–orbit coupling. The free electrons' damping isn't calculated, but taken as 0.1 eV. The transitions between bands are smeared by 0.1 eV, and their lifetimes, which would smooth peaks and dips, are left out.", "A reflectance is a flat surface's at normal incidence, and the colour is that of its mirror reflection in daylight. They and ε are means over polarisations. The film is free-standing and has that mean ε, and the sunlight is AM1.5G. The sphere is far smaller than the wavelength, and a value for a range is a mean over photon energy.", "The lowest plasmon is taken as the first energy at which ε₁ rises through zero with an ε₂ under 2, or under 5 if that zero is sharp. The strongest peak of energy loss can lie far higher. Over 8 eV ε₁ often grazes zero, so the plasmon can be many eV wide, and another zero could have counted. Its energy hasn't been tested against measurement.", "The remaining notes are on the crystal's structure and ground state.", "r²SCAN puts grey tin, the reference for Sn, about 0.1 eV per atom too far below white tin, the metal (against the real difference in Mehl et al., arXiv:2010.07168). So a metal's formation energy can be about 0.1 eV too high for each Sn atom, as our fit to measured intermetallics also finds, with a wide scatter. That changes its energy above the hull only where elemental Sn is a competing phase."], "structure": {"cell": {"a": 4.459, "c": 20.993}, "sites": [["In", "1a", 0, 0, 0], ["In", "1b", 0, 0, 0.5], ["In", "2g", 0, 0, 0.2445], ["In", "4i", 0, 0.5, 0.118], ["In", "4i", 0, 0.5, 0.3724], ["Ga", "1c", 0.5, 0.5, 0], ["Sn", "1d", 0.5, 0.5, 0.5], ["Sn", "2h", 0.5, 0.5, 0.245]], "relaxed_in": "r²SCAN", "starting_structure": "a calculated one from the Alexandria database"}, "values": {"unscreened_plasma_energy_of_free_electrons_eV": 8.74, "least_unscreened_plasma_energy_over_polarisations_eV": 7.97, "polarisation_of_plasmon_and_onset": "across c", "lowest_plasmon_eV": 11.57, "interband_onset_eV": null, "reflectance_percent": {"450 nm": 88, "550 nm": 89, "633 nm": 88, "650 nm": 87}, "permittivity_at_633_nm": {"ε1": -44, "ε2": 22}, "interband_ε2": {"0.5 eV": 113, "0.75 eV": 76, "1 eV": 42, "1.25 eV": 48, "1.5 eV": 37, "2 eV": 19, "3 eV": 5.9, "5 eV": 1.1}, "plasmonic_quality_−ε1/ε2_at_633_nm": 2.0, "colour_CIELAB": {"L*": 95, "a*": 0, "b*": 0, "C*": 0}, "sunlight_absorbed_by_an_opaque_piece_percent": 12, "daylight_through_a_10_nm_film_percent": 13, "width_of_hyperbolic_range_eV": 0.0, "absorption_of_a_small_sphere_in_water_um2_per_um3": {"400 to 700 nm": 4.1, "700 to 1350 nm": 1.3}, "mean_interband_ε2_from_800_to_2500_nm": 59}, "ground_state": {"method": "r²SCAN", "program": "dft", "energy_above_hull_meV_per_atom": 74, "magnetic_order": "none"}, "notes_on_the_results": {"notes": ["The free electrons' plasma energy is 8.74 eV (9.1 across c and 8.0 along c). The plasmon is given for light polarised across c, where the crystal conducts best. With the transitions between bands, the lowest plasmon lies at 11.57 eV, where that polarisation's ε₁ rises through zero and ε₂, with the free electrons' part, is 0.11.", "For light polarised across c, the ε₂ of the transitions between bands is already over 1 at 0.3 eV, the lowest energy that is looked at, so no onset is given. A clear window, in which it stays under 1 just above the plasmon, is looked for only where the plasmon lies under 5 eV.", "The absorption of a small sphere of it in water has no strong, clear peak between 0.5 and 5 eV, but rises to 64 μm² per μm³ by 5 eV. The sphere's plasmon needs ε₁ near −3.5 and a small ε₂."]}, "run_times": {"this_property": ["r²SCAN single point with independent-particle optics (16 atoms, 196 k-points, 98-point k-mesh for the optics, 227 bands, k·p interpolation between the k-points): 5.8 min on 4 vCPUs (Intel Xeon)."]}}